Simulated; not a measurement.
{"formula": "K3BAs2", "space_group": "C2/c", "property": "dielectric response", "method": {"name": "r²SCAN perturbation theory for the field, and r²SCAN+rVV10 finite displacements for the vibrations, at 0 K", "program": "dft", "known_error": "In our tests against measurements, in r²SCAN, electronic permittivities of main-group and closed-shell compounds were typically 4% too high (65 crystals), and static ones under 20 were 4% off (85, mostly measured at room temperature)."}, "notes": ["The indices and the reflectance, at normal incidence, hold well below the gap and above the vibrations, and the polarisability is by Clausius and Mossotti's relation. A single permittivity is a mean over directions, and the single index and the reflectance follow from the mean electronic permittivity. The principal indices are listed lowest first, and the birefringence is their spread.", "Tensors have x along a and y in the plane of a and b, and a Born tensor is that of the atom at its site's listed position, with a row for each direction of the field. An element's sites are numbered in the structure's order.", "The listed frequencies are harmonic, at Γ and transverse, with each degenerate set given once. Stability away from Γ wasn't calculated.", "The remaining notes are on the crystal's structure and ground state.", "The gap in r²SCAN+rVV10 is typically 20 to 30% too narrow, by our tests."], "values": {"static_permittivity": 8.24, "electronic_permittivity": 4.34, "ionic_permittivity": 3.91, "refractive_index": 2.08, "principal_refractive_indices": [1.887, 1.893, 2.421], "birefringence": 0.534, "reflectance_below_the_gap": 0.123, "electronic_polarisability_Å3_per_formula_unit": 22.8, "static_permittivity_tensor": [[10.9, 0, -1.35], [0, 6.83, 0], [-1.35, 0, 6.96]], "electronic_permittivity_tensor": [[5.35, 0, -0.95], [0, 3.56, 0], [-0.95, 0, 4.1]], "born_charges_e": [{"site": "K1", "mean": 1.17, "tensor": [[1.27, 0, -0.15], [0, 1.06, 0], [-0.09, 0, 1.18]]}, {"site": "K2", "mean": 1.01, "tensor": [[0.94, 0.01, 0.13], [0.03, 1.08, 0.05], [0.1, 0.07, 1.0]]}, {"site": "B", "mean": 0.58, "tensor": [[2.52, 0, -1.96], [0, -0.96, 0], [-1.92, 0, 0.19]]}, {"site": "As", "mean": -1.89, "tensor": [[-2.84, -0.12, 0.93], [-0.03, -1.14, 0], [0.9, 0.04, -1.69]]}], "infrared_active_frequencies_cm-1": [62, 70, 73, 77, 96, 96, 108, 120, 123, 137, 145, 297, 351, 359, 996], "permittivity_that_each_adds": [0.21, 0.05, 0.87, 0.11, 0.45, 0.53, 0.47, 0.22, 0.63, 0.01, 0.12, 0.0, 0.06, 0.05, 0.13], "other_optical_frequencies_cm-1": [56, 62, 67, 74, 80, 83, 89, 90, 96, 113, 117, 117, 136, 148, 298, 347, 354, 1000], "highest_polar_longitudinal_frequency_cm-1": 1029}, "structure": {"cell": {"a": 9.483, "b": 8.987, "c": 9.194, "beta": 111.88}, "sites": [["K", "4e", 0, 0.1475, 0.25], ["K", "8f", 0.2025, 0.4467, 0.982], ["B", "4e", 0, 0.7838, 0.25], ["As", "8f", 0.1324, 0.2214, 0.6424]], "relaxed_in": "r²SCAN+rVV10", "starting_structure": "a calculated one from the Materials Project"}, "ground_state": {"method": "r²SCAN+rVV10", "program": "dft", "energy_above_hull_meV_per_atom": 0, "magnetic_order": "none"}, "notes_on_the_results": {"notes": ["Of the 3.91 that the ions add to the mean permittivity, 0.87 comes from the vibration at 73 cm⁻¹ (kinetic energy 81% K and 18% As), 0.63 from that at 123 cm⁻¹ (66% K and 33% As) and 0.53 from that at 96 cm⁻¹ (73% K and 27% As). The lowest vibration that adds 0.1 or more is at 62 cm⁻¹ (91% As), and adds 0.21. The polar vibrations' mean frequency, weighted by what each adds and taken over inverse squares, is 92 cm⁻¹.", "The lowest optical vibration's kinetic energy is 77% As and 22% K, and the highest one's 93% B.", "The structure's symmetry forbids piezoelectricity."]}, "run_times": {"this_property": ["r²SCAN+rVV10 finite-difference Γ-point phonons with their ground state (12 atoms, 45 k-points): 76 s on 16 vCPUs (AMD EPYC).", "r²SCAN DFPT permittivity and Born charges with their ground state (12 atoms, 45 k-points, further k-points of its own for the field's response): 22 s on 16 vCPUs (AMD EPYC).", "Together these used 26 vCPU-minutes."]}}